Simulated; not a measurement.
{"formula": "LiGe", "space_group": "I4_1/a", "property": "orbital make-up of the electronic states", "method": {"name": "r²SCAN, with Löwdin's projections of the states", "program": "our DFT code", "known_error": "In our tests on 61 crystals, our DFT code and VASP agreed within 0.05 eV on a centre and 1 point on a share nine times in ten, but another choice of orbitals often changes a share by 10 to 60% of itself, and typically moves a centre by 0.1 eV, or by 0.3 for an early metal's d and 0.7 for a metal's p."}, "notes": ["Our DFT code projects the states on free atoms' orbitals, made orthogonal by Löwdin's method, and our own script averages over energy, so counts and shares are approximate.", "A shell's centre is the mean energy of the middle 80% of its filled states, over all its element's atoms, and its marks are the means around their 10% and 90% points. Its count includes its share of the bonds, so a formally empty shell has one too.", "Energies are from the Fermi level, and states are counted down to −17 eV. A shell may have gaps between its marks, so its centre is a mean and needn't be a level. Weight in a distant band can pull a mark far out, and the centre too.", "Densities of states are of both spins, and are converged to about 5%, except beside narrow peaks and in dips. Those at the Fermi level are averaged over about 0.1 eV, so beside a steep edge they take in its tail.", "The rest of the states lies in shells that aren't named, such as most elements' outer s, or in no orbital, as between the atoms. Most metals' empty p shells aren't projected on, so their neighbours' counts and shares take in part of that weight."], "values": {"filled_shells": {"Ge 4s": {"electrons_per_atom": 1.5, "centre_eV": -8.86, "lower_mark_eV": -11.5, "upper_mark_eV": -3.9}, "Ge 4p": {"electrons_per_atom": 3.1, "centre_eV": -3.32, "lower_mark_eV": -8.0, "upper_mark_eV": -1.1}}, "states_at_the_fermi_level_per_eV_per_atom": 0.056, "mean_states_per_eV_per_atom_in_ranges_from_the_fermi_level": {"−1.5 to 0 eV": 0.21, "−0.3 to 0 eV": 0.045, "0 to 0.3 eV": 0.12, "0 to 1.5 eV": 0.26}, "shares_at_the_fermi_level_percent": {"Ge 4p": 64, "Ge 4s": 15, "the rest": 21}, "states_at_the_fermi_level_per_eV_per_atom_of_its_element": {"Ge 4s": 0.017, "Ge 4p": 0.072}}, "structure": {"origin_choice": 2, "cell": {"a": 9.741, "c": 5.757}, "sites": [["Li", "16f", 0.0796, 0.115, 0.428], ["Ge", "16f", 0.1072, 0.0516, 0.891]], "relaxed_in": "r²SCAN", "starting_structure": "a measured one from the Crystallography Open Database"}, "ground_state": {"method": "r²SCAN", "program": "our DFT code", "energy_above_hull_meV_per_atom": 0, "magnetic_order": "none"}, "notes_on_the_results": {"notes": ["Within 1.5 eV of the Fermi level the density of states, per eV and atom and averaged over about 0.1 eV, is highest (0.43) at the upper end of that range. Within 1.5 eV of the Fermi level it is lowest (0.039) at −0.10 eV."]}, "run_times": {"this_property": ["Our DFT code, r²SCAN single point with density of states (16 atoms, 7×7×7 k-mesh, 13×13×13 k-mesh for the density of states): 34 s on 16 vCPUs (AMD EPYC)."]}}